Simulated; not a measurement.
{"formula": "RuIrO4", "space_group": "Cmmm", "property": "altermagnetism and spin splitting", "method": {"name": "r²SCAN", "program": "dft", "known_error": "Its classing of a given order agreed with a second analysis for all 137 antiferromagnets in our tests, so it is as sure as the calculated order and structure."}, "notes": ["These values belong to the calculated collinear order, which may well not be the real one, and another order would have others.", "The values leave out spin–orbit coupling.", "The remaining notes are on the crystal's structure and ground state.", "Without a U, r²SCAN can turn an insulating oxide or halide with moments into a metal.", "The magnetic orders were compared without spin–orbit coupling, which is strong on Ru, and can change which is lowest.", "r²SCAN can give a metal moments that are too large, or that the real one lacks, and can choose the wrong order."], "structure": {"cell": {"a": 6.348, "b": 6.344, "c": 3.137}, "sites": [["Ru", "2a", 0, 0, 0], ["Ir", "2c", 0.5, 0, 0.5], ["O", "4h", 0.1919, 0, 0.5], ["O", "4i", 0, 0.307, 0]], "relaxed_in": "r²SCAN", "starting_structure": "a calculated one from the Open Quantum Materials Database"}, "values": {"is_altermagnet": false, "largest_spin_moment_within_a_sphere_μB": 0.5}, "ground_state": {"method": "r²SCAN", "program": "dft", "energy_above_hull_meV_per_atom": 0, "magnetic_order": "antiferromagnetic"}, "notes_on_the_results": {"notes": ["In the calculated order, spins are opposed in all of the Ru–Ru pairs at 3.14 Å and in half at 4.49 Å. The real crystal's pattern can be another.", "It isn't an altermagnet, since a translation takes one spin's atoms to the other's, which makes the two spins' bands the same at every k-point. None of the orders that were searched is one."]}}